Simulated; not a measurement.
{"step": "Ni(CH3CH(CH3)NC(CH3)NC(CH3)CH3)* → Ni* + CH3CH(CH3)NC(CH3)NC(CH3)CH3*", "face": "NiAl(110)", "about": "Part of a network of reactions for the thermal atomic layer deposition of NiAl on itself. The slab was cut from the crystal at rev-vdW-DF2's lattice (a = 2.881 Å), and is 6.2 Å thick, with its lowest 50% of atoms held and Al and Ni outermost. In rev-vdW-DF2 it had the lowest surface energy of 8 endings of 5 low-index faces that aren't polar, each in its smallest cell, at chemical potentials midway between those of the film's equilibria with its two neighbouring solids. In rev-vdW-DF2's tests of this slab with Cl, CO and an adatom, a finer k-mesh than the energies' moved an energy of adsorption by up to 0.02 eV (1.2%), a wider cell (where the site was the same) by 0.01 eV (1.1%), and more held layers by 0.04 eV (2.9%), where the percentages are of those energies' mean size.", "method": "Plane-wave PAW DFT in our DFT code. rev-vdW-DF2 made the structures and vibrations, from starts that learned potentials proposed, and r²SCAN+rVV10, optB88-vdW and RPBE are single points on those structures. optB88-vdW is close kin to rev-vdW-DF2, so their agreement shows little, and RPBE has no dispersion, so it binds large fragments too weakly. A star marks what is adsorbed. Each fragment is alone in its cell on a clean face, where a film that grows is crowded and rough. Energies are electronic, with no zero-point energy unless they say so. The slab is Al56Ni56, with its lowest 56 atoms held, in a cell of 1.64 nm² by 25 Å, with a dipole correction. Its k-mesh is 2×2 shifted for structures and 3×3 for energies, which are extrapolated from a Gaussian smearing of 0.2 eV. Each energy had a search for lower electronic states. rev-vdW-DF2's also tested for a magnet, and the other methods have spin only where it found one. Wavenumbers are with the slab held still, so by the reduced mass the stretch of a bond to one of its atoms is too low, by up to about half where that atom is much the lighter. Reactants and products are each at their lowest found, and apart, from runs that aren't among those timed here. Atoms count as bonded within 1.22 times the sum of their covalent radii plus 0.1 Å, and hollows of different stacking aren't told apart.", "search": "The learned potential PET-MAD began 32 scans, and refined the lowest, which it also tried at 24 other places. Another learned potential climbed from 32 copies of the lowest tops. DFT tried 4 of the lowest paths, and a lower one may exist. Moves between sites and conformers are taken to be faster than the step. One calculator jumped between all these structures, which is the likely cause of any warning on its trajectory's energy.", "known_errors": ["Against 15 barriers of small molecules on Ru, Rh, Ir and NiAl, derived from measurements (three are those of functionals that match molecular beams, one of them RPBE), the mean absolute error was 0.41 eV (46% of the mean size) in rev-vdW-DF2, 0.50 (55%) in r²SCAN+rVV10, 0.35 (39%) in optB88-vdW and 0.16 (18%) in RPBE. On average rev-vdW-DF2 put the 7 from the gas 0.56 eV (77%) too low, the 5 splittings on the surface 0.29 eV (31%) too low and the 3 recombinations 0.28 eV (22%) too high. In rev-vdW-DF2, 29 differences between them of over 0.2 eV (0.87 on average) were 58% off, and 86% had the right sign. So rev-vdW-DF2 missed our pass mark (0.2 eV and 25%, with differences under 50% off and 85% right in sign). RPBE met it. Trends between faces are barely tested. No measured case had a halogen, a precursor or a large ligand, or was on Mo or a silicide.", "In all 26 whole reactions that were checked against tabulated enthalpies (of metal halides, carbonyls and RuO₄), all four methods put the way from the gaseous precursor to the film too far uphill, by a mean 1.6 to 1.9 eV a molecule (47% to 57% of the mean size). Their spread doesn't show this error, and how it's shared among the steps is unknown.", "A random 162 steps were searched again on PET-MAD alone, about three times as hard and from another seed. In rev-vdW-DF2 its top was over 0.1 eV lower (about 14% of a typical barrier) in 24, and that much higher in 11. Only 10 of the lower ones were converged saddles that lead to the products, and those were at most 0.5 eV lower.", "As a test of the program alone, VASP made r²SCAN+rVV10 single points on the same structures for 1099 steps of smaller fragments without spin. Its barriers differed from our DFT code's by a mean 0.004 eV (0.6% of their mean size), and by at most 0.03."], "outcome": "The top is a saddle that was converged on DFT's forces, with a negative curvature along its mode. DFT relaxations from its two sides gave the structures before and after it. Those could stop at 0.05 eV/Å, so either may be a shelf and no true minimum.", "top_above_the_reactants_eV": {"rev-vdW-DF2": 0.68, "r²SCAN+rVV10": 0.84, "optB88-vdW": 0.68, "RPBE": 0.8, "range": "0.16 eV, 21% of their mean size (0.16 eV without RPBE)"}, "reaction_energy_eV": {"rev-vdW-DF2": 0.27, "r²SCAN+rVV10": 0.38, "optB88-vdW": 0.33, "RPBE": 0.27, "range": "0.11 eV, 35% of their mean size (0.11 eV without RPBE)", "signs": "agree"}, "rates": {"about": "By transition-state theory, at kT/h over the highest in free energy of the top and the two sides, with no tunnelling, diffusion or count of equivalent paths. Where two fragments meet, a constant is per site, and is to be multiplied by both coverages. The adsorbate's atoms vibrate harmonically on a rigid slab, with imaginary modes and those under 50 cm⁻¹ raised to that, which understates the entropy of what is loosely bound.", "°C": [200, 300, 400], "forward": {"rev-vdW-DF2_zero_point_change_to_the_top_eV": -0.03, "rev-vdW-DF2_prefactor_over_the_top_at_300_°C_per_s": "5.4e+12", "log10_rate_constant_per_s": {"rev-vdW-DF2": [5.8, 7.0, 7.9], "r²SCAN+rVV10": [4.1, 5.6, 6.7], "optB88-vdW": [5.9, 7.1, 7.9], "RPBE": [4.5, 6.0, 7.0], "range": [1.8, 1.5, 1.2], "range_without_RPBE": [1.8, 1.5, 1.2]}}, "backward": {"rev-vdW-DF2_zero_point_change_to_the_top_eV": -0.05, "rev-vdW-DF2_prefactor_over_the_top_at_300_°C_per_s": "4.6e+12", "log10_rate_constant_per_s": {"rev-vdW-DF2": [8.8, 9.5, 10.0], "r²SCAN+rVV10": [8.2, 9.0, 9.5], "optB88-vdW": [9.5, 10.0, 10.5], "RPBE": [7.5, 8.4, 9.1], "range": [2.0, 1.6, 1.4], "range_without_RPBE": [1.3, 1.0, 1.0]}}}, "in_rev-vdW-DF2": {"apart": {"Ni(CH3CH(CH3)NC(CH3)NC(CH3)CH3)*": "Ni to 2 Al and 2 Ni; C to 1 Al; N to 1 Al and 1 Ni", "Ni*": "Ni to 2 Al and 2 Ni", "CH3CH(CH3)NC(CH3)NC(CH3)CH3*": "C to 1 Ni; N to 1 Al and 1 Ni; N to 1 Al"}, "along_the_path": {"before": {"eV_against_the_top_on_the_structures_mesh": -0.24, "parting_Ni1–N17_Å": 1.99, "bonded": "Ni to 3 Al and 2 Ni; C to 1 Al; N to 1 Al and 1 Ni; N to 1 Al"}, "top": {"eV_against_the_top_on_the_structures_mesh": 0.0, "parting_Ni1–N17_Å": 2.52, "bonded": "Ni to 2 Al and 2 Ni; C to 1 Al; N to 1 Al and 1 Ni; N to 1 Al"}, "after": {"eV_against_the_top_on_the_structures_mesh": -0.11, "parting_Ni1–N17_Å": 3.31, "bonded": "Ni to 2 Al and 2 Ni; C to 1 Al; N to 1 Al and 1 Ni; N to 1 Al"}}, "at_the_top": {"bonds_to_the_slab_Å": {"Ni1–Ni(s)": [2.25, 2.45], "Ni1–Al(s)": [2.42, 2.65], "C6–Al(s)": [2.11], "N11–Ni(s)": [2.02], "N11–Al(s)": [2.03], "N17–Al(s)": [2.08]}, "own_bonds_Å": {"C2–C6": 1.52, "C6–C7": 1.53, "C6–N11": 1.54, "N11–C12": 1.4, "C12–C13": 1.51, "C12–N17": 1.34, "N17–C18": 1.5, "C18–C20": 1.53, "C18–C24": 1.52}, "bader_charge_e": -1.91, "bader_charges_e": {"Ni1": -0.4, "C2": 0.01, "C6": -0.25, "C7": 0.0, "N11": -1.24, "C12": 0.87, "C13": 0.01, "N17": -1.27, "C18": 0.32, "C20": 0.01, "C24": 0.0}, "work_function_eV": {"clean": 4.87, "with_it": 3.88}, "d_band_centre_of_the_bonded_atoms_when_clean_eV": -1.54, "largest_move_of_a_slab_atom_Å": 0.33, "wavenumbers_cm-1": "76i 32 70 84 94 100 105 139 165 184 210 215 224 239 248 250 263 281 298 311 348 378 391 438 459 479 513 597 639 722 798 861 879 898 906 920 935 975 989 1000 1065 1090 1109 1114 1121 1148 1215 1300 1334 1338 1346 1347 1357 1366 1371 1403 1405 1420 1421 1424 1428 1435 1437 1445 1455 2872 2873 2891 2927 2933 2949 2952 2953 2970 2978 2985 2995 3001 3006 3014 3054", "structure_Å": "Ni1 0.00 0.00 1.48; C2 3.99 3.86 2.82; H3 4.54 4.80 3.00; H4 4.68 3.18 2.30; H5 3.75 3.44 3.81; C6 2.74 4.15 1.99; C7 1.81 5.07 2.79; H8 0.81 5.16 2.34; H9 2.25 6.08 2.79; H10 1.70 4.77 3.85; N11 2.12 2.84 1.46; C12 1.90 1.82 2.39; C13 1.13 2.19 3.64; H14 0.57 1.33 4.04; H15 0.42 2.98 3.40; H16 1.79 2.57 4.44; N17 2.35 0.58 2.19; C18 2.60 -0.28 3.40; H19 2.19 0.23 4.28; C20 4.12 -0.37 3.59; H21 4.34 -0.94 4.51; H22 4.60 -0.89 2.74; H23 4.57 0.63 3.68; C24 1.96 -1.66 3.31; H25 2.14 -2.20 4.25; H26 2.38 -2.25 2.49; H27 0.87 -1.59 3.16; Al(s) -1.56 1.62 0.07; Al(s) 0.74 -1.72 -0.05; Ni(s) 0.76 0.84 -0.47; Ni(s) -1.64 -0.88 -0.12; Al(s) 3.16 5.03 0.12; Al(s) 0.76 3.29 0.02; Ni(s) 3.14 2.37 -0.22; Al(s) 3.05 0.00 0.32"}}, "notes": ["Whatever has over nine atoms other than H is in a wider cell than the rest. Each energy is taken against its own cell's clean slab."], "run_times": ["a search for a fragment's poses with the learned potential PET-MAD (139 atoms): 1,146 s on 16 vCPUs (AMD EPYC).", "a search for a step's saddles with the learned potential PET-MAD (139 atoms): 1,929 s on 16 vCPUs (AMD EPYC).", "rev-vdW-DF2 search for a saddle and its ends in our DFT code, with the learned potential PET-MAD choosing the steps, 2 runs (139 atoms): 1,451 to 1,588 s each on 16 vCPUs (AMD EPYC, Intel Xeon).", "rev-vdW-DF2 relaxation of a slab in our DFT code (112 atoms): 39 s on 16 vCPUs (AMD EPYC).", "rev-vdW-DF2 single point on a slab in our DFT code, with a search for lower electronic states, 3 runs (112 to 139 atoms): 30 to 504 s each on 16 vCPUs (AMD EPYC, Intel Xeon).", "r²SCAN+rVV10 single point on a slab in our DFT code, with a search for lower electronic states, 2 runs (112 to 139 atoms): 181 to 226 s each on 16 vCPUs (AMD EPYC).", "optB88-vdW single point on a slab in our DFT code, with a search for lower electronic states, 2 runs (112 to 139 atoms): 49 to 76 s each on 16 vCPUs (AMD EPYC).", "RPBE single point on a slab in our DFT code, with a search for lower electronic states, 2 runs (112 to 139 atoms): 39 to 206 s each on 16 vCPUs (AMD EPYC, Intel Xeon).", "searches for saddles and their ends with a learned potential, and not DFT (139 atoms): 9 s on one shared H100.", "rev-vdW-DF2 force constants of an adsorbate by finite differences in our DFT code, 5 runs (139 atoms): 721 to 1,444 s each on 16 vCPUs (AMD EPYC, Intel Xeon)."]}